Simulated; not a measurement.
{"formula": "Co(C2H8N2)(C2O4)", "space_group": "P-1", "property": "electronic permittivity and Born charges", "method": {"name": "HSE06 perturbation theory, with the ions held, on the structure from r²SCAN+rVV10, in its magnetic order", "program": "dft", "known_error": "In our tests of HSE06 on 15 magnetic insulators, beside four in which it gave no value or didn't finish, the electronic permittivity was typically 6% from the measured one, and no crystal's mean error was much over 10%, except in two compounds of Eu, whose values were 20 and 51% too high, but no tested crystal was molecular or hydrogen-bonded or was made of layers or chains."}, "notes": ["The indices and the reflectance, at normal incidence, hold well below the gap and above the vibrations, and the polarisability is by Clausius and Mossotti's relation. A single permittivity is a mean over directions, and the single index and the reflectance follow from the mean electronic permittivity. The principal indices are listed lowest first, and the birefringence is their spread.", "Tensors have x along a and y in the plane of a and b, and a Born tensor is that of the atom at its site's listed position, with a row for each direction of the field. An element's sites are numbered in the structure's order.", "The structure's stability wasn't tested in HSE06.", "The remaining notes are on the crystal's structure and ground state.", "Without a U, the gap in r²SCAN+rVV10 of a compound with moments on an open d shell can be several times too narrow.", "r²SCAN+rVV10 can choose the wrong magnetic order, or give one to a crystal that really has none."], "structure": {"cell": {"a": 5.409, "b": 5.468, "c": 5.745, "alpha": 105.33, "beta": 94.31, "gamma": 101.52}, "sites": [["N", "2i", 0.3023, 0.1369, 0.2997], ["H", "2i", 0.2245, 0.8592, 0.4902], ["H", "2i", 0.2514, 0.2725, 0.4353], ["H", "2i", 0.4218, 0.7884, 0.2599], ["H", "2i", 0.4575, 0.2323, 0.2418], ["Co", "1a", 0, 0, 0], ["C", "2i", 0.0974, 0.493, 0.9083], ["C", "2i", 0.3817, 0.9427, 0.4061], ["O", "2i", 0.1632, 0.6895, 0.8332], ["O", "2i", 0.1752, 0.2869, 0.847]], "relaxed_in": "r²SCAN+rVV10", "starting_structure": "a measured one from the Crystallography Open Database"}, "values": {"electronic_permittivity": 2.65, "refractive_index": 1.63, "principal_refractive_indices": [1.565, 1.567, 1.744], "birefringence": 0.179, "reflectance_below_the_gap": 0.057, "electronic_polarisability_Å3_per_formula_unit": 13.5, "electronic_permittivity_tensor": [[2.48, -0.13, 0.01], [-0.13, 3.01, -0.04], [0.01, -0.04, 2.46]], "born_charges_e": [{"site": "N", "mean": -0.77, "tensor": [[-0.83, 0.07, -0.33], [0.06, -0.65, 0.16], [-0.3, 0.14, -0.83]]}, {"site": "H1", "mean": 0.03, "tensor": [[-0.04, -0.03, 0], [-0.06, 0.03, 0.04], [0.02, 0.03, 0.11]]}, {"site": "H2", "mean": 0.26, "tensor": [[0.33, 0.04, -0.01], [-0.04, 0.15, -0.04], [-0.03, -0.01, 0.32]]}, {"site": "H3", "mean": 0.01, "tensor": [[0.13, 0.03, 0.01], [0.05, -0.06, -0.08], [0.01, -0.05, -0.05]]}, {"site": "H4", "mean": 0.33, "tensor": [[0.45, 0.12, -0.05], [0.14, 0.23, -0.11], [-0.07, -0.03, 0.31]]}, {"site": "Co", "mean": 2.04, "tensor": [[1.73, -0.25, 0.32], [-0.26, 2.64, -0.04], [0.33, 0.02, 1.74]]}, {"site": "C1", "mean": 1.59, "tensor": [[0.88, -0.39, -0.26], [-0.53, 3.18, -0.11], [-0.28, -0.02, 0.72]]}, {"site": "C2", "mean": 0.31, "tensor": [[0.24, -0.22, 0.04], [-0.08, 0.46, -0.04], [0.02, -0.22, 0.24]]}, {"site": "O1", "mean": -1.43, "tensor": [[-0.96, 0.2, 0.18], [-0.18, -2.46, 0.5], [0.21, 0.12, -0.86]]}, {"site": "O2", "mean": -1.37, "tensor": [[-1.07, 0.3, 0.26], [0.77, -2.21, -0.31], [0.25, 0.03, -0.83]]}]}, "ground_state": {"method": "r²SCAN+rVV10", "program": "dft", "energy_above_hull_meV_per_atom": 104, "magnetic_order": "antiferromagnetic"}, "notes_on_the_results": {"notes": ["Light that passes straight through the layers has indices of 1.566 and 1.744, which differ by 0.178.", "The remaining notes are on the crystal's structure and ground state.", "The crystal's relaxation began in space group C2/m with 19 atoms in the primitive cell, and didn't keep that symmetry."]}, "run_times": {"this_property": ["HSE06 single point (38 atoms, 18 k-points, spin-polarised): 2.0 min on 16 vCPUs (Intel Xeon).", "HSE06 DFPT permittivity and Born charges with their ground state (38 atoms, 18 k-points, further k-points of its own for the field's response, spin-polarised): 14 min on 32 vCPUs (Intel Xeon).", "Together these used 8.2 vCPU-hours."]}}